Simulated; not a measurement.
{"formula": "Gd2Ge2O7", "space_group": "Fd-3m", "property": "dielectric response", "method": {"name": "r²SCAN finite displacements for the vibrations and the Born charges, by forces and Berry phases, and HSE06 perturbation theory for the electronic permittivity, at 0 K, in its magnetic order and averaged over that order's domains", "program": "dft", "known_error": "In our tests of this method on magnetic insulators in which HSE06 gave a value, most of them with a U, the electronic permittivity was typically 5% from the measured one (12 crystals, whose mean errors reached 10%), and the static one typically 7% (15, many measured at room temperature, whose mean errors reached 21%)."}, "notes": ["Perturbation theory here doesn't take r²SCAN with spin, so the electronic permittivity is HSE06's, on the same structure.", "The indices and the reflectance, at normal incidence, hold well below the gap and above the vibrations, and the polarisability is by Clausius and Mossotti's relation.", "Tensors have x along a and y in the plane of a and b, and a Born tensor is that of the atom at its site's listed position, with a row for each direction of the field. An element's sites are numbered in the structure's order.", "The listed frequencies are harmonic, at Γ and transverse, with each degenerate set given once. Stability away from Γ wasn't calculated.", "The remaining notes are on the crystal's structure and ground state.", "The gap in r²SCAN is typically 20 to 30% too narrow, by our tests.", "r²SCAN can choose the wrong magnetic order, or give one to a crystal that really has none."], "caution": "The crystal's structure or ground state is in some doubt; see the notes after the results.", "values": {"static_permittivity": 17.5, "electronic_permittivity": 4.06, "ionic_permittivity": 13.5, "refractive_index": 2.01, "principal_refractive_indices": [2.014, 2.014, 2.014], "birefringence": 0.0, "reflectance_below_the_gap": 0.113, "electronic_polarisability_Å3_per_formula_unit": 15.1, "static_permittivity_tensor": [[17.5, 0, 0], [0, 17.5, 0], [0, 0, 17.5]], "electronic_permittivity_tensor": [[4.06, 0, 0], [0, 4.06, 0], [0, 0, 4.06]], "born_charges_e": [{"site": "Gd", "mean": 4.0, "tensor": [[4.0, 0.2, 0.2], [0.2, 4.0, 0.2], [0.2, 0.2, 4.0]]}, {"site": "Ge", "mean": 4.28, "tensor": [[4.28, -0.2, -0.2], [-0.2, 4.28, -0.2], [-0.2, -0.2, 4.28]]}, {"site": "O1", "mean": -2.75}, {"site": "O2", "mean": -2.3, "tensor": [[-2.18, 0, 0], [0, -2.36, -0.37], [0, -0.37, -2.36]]}], "infrared_active_frequencies_cm-1": [127, 144, 262, 378, 418, 468, 584], "permittivity_that_each_adds": [2.75, 1.05, 3.45, 5.59, 0.18, 0.2, 0.25], "other_optical_frequencies_cm-1": [59, 103, 201, 269, 284, 286, 314, 317, 349, 388, 440, 472, 483, 558, 561, 607, 664, 725], "highest_polar_longitudinal_frequency_cm-1": 688}, "measured": ["Measured on Gd2Ge2O7 (phase not stated): refractive index 1.922."], "structure": {"origin_choice": 2, "cell": {"a": 10.005}, "sites": [["Gd", "16c", 0, 0, 0], ["Ge", "16d", 0.5, 0.5, 0.5], ["O", "8a", 0.125, 0.125, 0.125], ["O", "48f", 0.4252, 0.125, 0.125]], "relaxed_in": "r²SCAN", "starting_structure": "a guess, made by putting other elements into another crystal's structure, and relaxing or resizing it with learned potentials"}, "ground_state": {"method": "r²SCAN", "program": "dft", "energy_above_hull_meV_per_atom": 10, "magnetic_order": "antiferromagnetic"}, "notes_on_the_results": {"notes": ["Of the 13.5 that the ions add to the mean permittivity, 5.59 comes from the vibration at 378 cm⁻¹ (kinetic energy 53% Ge and 42% O), 3.45 from that at 262 cm⁻¹ (56% Ge and 39% O) and 2.75 from that at 127 cm⁻¹ (48% Ge, 38% Gd and 14% O). The polar vibrations' mean frequency, weighted by what each adds and taken over inverse squares, is 207 cm⁻¹.", "The lowest optical vibration's kinetic energy is 99% Gd, and the highest one's 100% O.", "The structure's symmetry forbids piezoelectricity.", "For comparison, the crystal was relaxed again and calculated wholly in PBEsol. Its volume there is 0.4% smaller. Its gap on the k-mesh is then 2.77 eV. That gives a mean electronic permittivity of 4.78 and a static one of 18.5, with the lowest vibration at 61 cm⁻¹. That relaxation, and any run in PBEsol with phonons or Berry phases, count in this record's times, but not in its values.", "The remaining notes are on the crystal's structure and ground state.", "The crystal lies 10 meV per atom above another structure of this formula, one from OQMD in space group P4_12_12."]}, "run_times": {"this_property": ["r²SCAN finite-difference Γ-point phonons with their ground state (22 atoms, 4×4×4 k-mesh, spin-polarised): 6.5 min on 16 vCPUs (AMD EPYC).", "r²SCAN single point with Berry-phase polarisation, 4 runs (22 atoms, 4×4×4 k-mesh, spin-polarised): 23 to 40 s each on 4 vCPUs (AMD EPYC), summing to 2.2 min.", "r²SCAN single point with Berry-phase polarisation, 9 runs (22 atoms, 4×4×4 k-mesh, spin-polarised): 17 to 35 s each on 16 vCPUs, summing to 3.7 min.", "HSE06 single point (22 atoms, 2×2×2 k-mesh, spin-polarised): 21 s on 16 vCPUs (AMD EPYC).", "HSE06 DFPT permittivity and Born charges with their ground state (22 atoms, 2×2×2 k-mesh, further k-points of its own for the field's response, spin-polarised): 12 min on 16 vCPUs (AMD EPYC).", "PBEsol single point (22 atoms, 4×4×4 k-mesh, spin-polarised): 20 s on 4 vCPUs (AMD EPYC).", "PBEsol single point (22 atoms, 6×6×6 k-mesh, spin-polarised): 13 s on 16 vCPUs (AMD EPYC).", "PBEsol relaxation (22 atoms, 4×4×4 k-mesh, spin-polarised, 5 steps): 15 s on 16 vCPUs (AMD EPYC).", "PBEsol single point with band energies, 3 runs (22 atoms, 6×6×6 k-mesh, spin-polarised): from 19 s (bands at 15 k-points) to 28 s (bands at 53 k-points) on 16 vCPUs (AMD EPYC), summing to 67 s.", "PBEsol DFPT Γ-point phonons, permittivity and Born charges with their ground state (22 atoms, 4×4×4 k-mesh, further k-points of its own for the field's response, spin-polarised): 2.4 min on 16 vCPUs (AMD EPYC).", "Together these used 7.3 vCPU-hours."]}}